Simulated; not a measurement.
{"material": "amorphous SiO₂/largely crystalline HfO₂ with an oxide layer of 75% Nb and 25% B", "family": "dipole layers between amorphous silica and largely crystalline hafnia", "design": {"dopant": "Nb", "codopant": "B", "share": 25}, "added_cations_1e14_per_cm2": {"B": 1.81, "Nb": 5.44}, "method": "Learned potentials made this structure. NEP89 quenched the two films, and PET-MAD relaxed them, and then, with every mass set to 25 u, melted the middle of the stack at 5000 K, held it at 3200 K for 4.5 ps, cooled it to 1400 K in 9 ps and then to 100 K, and relaxed it. r²SCAN at 500 eV (PAW, Γ point, dipole correction) then relaxed it for up to 12 steps, towards 0.12 eV/Å. Atoms tagged 0 stayed where the potentials put them, and those tagged 2 moved as one body. The undoped stacks' and crystalline oxides' values were calculated beforehand in the DFT code, with the same PAW files. A threshold shift is the vacuum step of a blank, which is the same stack with a layer of HfO₂, less this stack's.", "check_against_measurements": "This method missed its check: for six elements, differences between mean shifts were 0.32 V off, where 0.25 was allowed and predicting no change gives 0.44. That supports a large change's direction, and not its size. The other quantities are unchecked. No measured shift was compared for B. No measured shift was compared for Nb.", "limits": "There is no silicon channel, gate metal or fixed charge, and the layer was put at the interface by hand. The potentials have no explicit long-range electrostatics. PET-MAD's energies favour large dipoles more than r²SCAN's do, so it probably exaggerates differences between layers. The slab's free faces can set its gap. The melt's height is fixed by an assumed volume for each oxide, which the added thickness mostly repeats.", "note": "This is one small glass. Its step scatters from glass to glass by 0.6 to 1.2 V, depending on the layer, so only the mean of many is a prediction. A state's shares are as the DFT code divides it among the atoms, and another division would give other shares.", "zero_of_the_shifts": "The blank only adds HfO₂ to HfO₂, which should shift nothing, yet its vacuum step lies 0.26 ± 0.05 V from that of the stack with no layer, for an unknown cause. So the zero of these shifts is unsure by about that much, and those from the blank were mostly more negative than the measured ones. This layer's mean shift is negative from the blank and positive from the stack with no layer, so the calculation doesn't show which way it moves a threshold.", "threshold_shift_of_all_cells_V": {"mean": -0.247, "standard_error": 0.063, "cells": 122, "mean_from_the_stack_with_no_layer": 0.011}, "r2SCAN": {"vacuum_step_hafnia_less_silica_eV": -1.409, "slab_gap_eV": 3.23, "highest_filled_state_shares": {"Si": 0.0, "O": 0.94, "Hf": 0.06, "B": 0.0, "Nb": 0.0}, "lowest_empty_state_shares": {"Si": 0.01, "O": 0.31, "Hf": 0.02, "B": 0.02, "Nb": 0.64}, "threshold_shift_V": -0.285, "largest_force_left_eV_per_angstrom": 0.084, "dopants": {"B": {"effective_coordination_number": 2.99, "oxygen_bond_angstrom": 1.376, "share_of_its_oxygens_on_Si": 0.33, "share_of_its_oxygens_on_Hf": 0.17}, "Nb": {"effective_coordination_number": 4.45, "oxygen_bond_angstrom": 1.911, "share_of_its_oxygens_on_Si": 0.37, "share_of_its_oxygens_on_Hf": 0.52}}, "Si_O_Si_bridges": 40, "oxygens_on_one_Si": 16, "O_O_bonds": 0}, "structure_from_the_learned_potentials": {"cell_angstrom": [10.5, 10.5, 30.0], "elements": "Si O O O O O Si O O O O O Si Si O Si O O O Si O O O Si O Si Si Si O O Si Si O Si Si Si O O O Si Si O Si O O Si O O O O O Si O Si O O O O Si O Si O Si O O O O O O O O O O O O O O O Hf Hf O O O O O Hf Hf Hf Hf O O O O O O O Hf O Hf Hf O Hf O Hf Hf O O O O O Hf O O O O O O Hf O O O Hf O O Hf Hf O Hf O O Hf O Hf Hf O Hf O O O O O O Hf Hf O O O O O O B O O Nb Nb O O Nb O Nb Nb O O O B O O O O Nb", "tags": "11011111001111111000010010000111011000100000100000101010101000101110011111122212122121211121221121222221222111211212211212111112221221221112221111111111111111111111111111", "positions_angstrom": [[0.524, 1.398, 11.783], [2.572, 4.0, 12.782], [5.498, 1.942, 8.017], [5.467, 8.163, 12.198], [6.813, 6.032, 11.723], [3.639, 7.773, 10.243], [2.551, 6.75, 9.649], [3.355, 9.968, 15.062], [8.62, 5.064, 6.918], [3.021, 6.167, 8.224], [0.606, 0.197, 16.013], [8.475, 4.079, 11.698], [4.876, 8.648, 10.778], [5.929, 1.786, 13.357], [4.35, 5.902, 12.743], [1.433, 3.396, 13.747], [0.834, 4.64, 14.56], [2.45, 4.68, 6.015], [6.457, 4.384, 8.246], [3.416, 8.642, 6.479], [3.221, 0.674, 7.657], [8.255, 5.786, 9.527], [1.993, 8.897, 7.274], [6.089, 3.212, 7.195], [8.857, 3.73, 18.865], [8.752, 9.887, 7.54], [2.376, 6.126, 6.709], [6.188, 8.374, 8.029], [5.011, 3.895, 6.192], [3.769, 1.881, 10.114], [2.844, 5.523, 12.277], [3.647, 1.018, 11.453], [9.232, 0.253, 6.24], [8.274, 5.635, 11.156], [4.795, 6.212, 17.147], [0.744, 7.982, 7.801], [3.233, 3.182, 8.01], [9.786, 8.64, 7.712], [1.133, 7.523, 9.34], [7.53, 5.58, 8.034], [8.826, 3.444, 6.819], [0.48, 1.343, 7.858], [0.002, 1.269, 6.298], [3.533, 9.895, 5.448], [2.559, 5.507, 10.678], [3.462, 3.5, 6.411], [7.404, 2.807, 6.347], [4.726, 8.61, 7.412], [8.807, 0.345, 8.859], [3.287, 2.171, 5.504], [9.402, 6.278, 14.84], [3.953, 1.818, 8.559], [0.246, 2.684, 12.79], [2.821, 0.724, 6.051], [7.321, 1.346, 12.595], [9.991, 2.781, 5.891], [4.546, 1.761, 12.552], [9.069, 2.975, 8.361], [5.785, 6.683, 12.798], [6.768, 6.92, 7.611], [9.789, 1.638, 8.918], [0.836, 6.633, 6.871], [1.382, 1.608, 16.108], [7.237, 9.408, 7.366], [4.263, 10.097, 11.083], [10.473, 1.866, 10.35], [2.08, 0.989, 11.847], [3.229, 7.18, 5.798], [1.272, 0.677, 5.537], [9.479, 6.422, 11.946], [5.714, 0.907, 14.678], [6.041, 8.615, 9.634], [8.805, 5.341, 20.865], [6.147, 5.496, 20.258], [6.028, 8.572, 20.209], [9.984, 5.343, 24.503], [1.927, 5.348, 24.542], [7.495, 3.6, 22.734], [10.086, 3.711, 20.477], [0.779, 0.093, 24.123], [8.94, 3.44, 14.787], [10.021, 3.592, 22.545], [1.928, 8.842, 24.542], [6.474, 6.771, 14.262], [4.728, 5.354, 24.484], [9.629, 10.333, 20.246], [3.359, 8.847, 23.007], [7.775, 5.524, 18.906], [10.154, 4.503, 16.21], [3.542, 5.356, 20.902], [4.73, 1.854, 24.485], [8.75, 8.72, 20.982], [10.021, 7.094, 22.546], [4.77, 7.099, 22.525], [1.225, 3.328, 19.413], [9.066, 1.868, 20.68], [8.612, 5.35, 23.03], [9.764, 8.736, 13.448], [8.611, 1.85, 23.029], [0.779, 7.095, 24.124], [7.497, 7.102, 22.734], [6.02, 0.102, 24.117], [4.728, 8.852, 24.481], [2.224, 9.244, 19.497], [0.78, 3.594, 24.124], [2.241, 0.094, 22.724], [4.769, 3.598, 22.529], [1.23, 0.585, 19.627], [2.33, 8.941, 17.503], [1.133, 5.229, 17.525], [6.021, 3.601, 24.117], [8.395, 5.321, 16.875], [0.635, 8.963, 20.661], [7.168, 5.352, 24.547], [3.54, 2.162, 20.922], [2.243, 3.598, 22.727], [9.984, 8.85, 24.501], [7.688, 6.946, 15.829], [5.232, 2.29, 17.007], [1.93, 1.844, 24.542], [6.079, 2.089, 20.298], [6.021, 7.102, 24.114], [3.926, 0.156, 19.263], [3.986, 6.433, 18.554], [4.846, 7.063, 20.434], [7.604, 2.068, 18.915], [1.978, 2.192, 14.686], [3.36, 1.847, 23.01], [7.171, 1.854, 24.552], [7.493, 0.104, 22.735], [4.911, 3.757, 20.401], [7.168, 8.853, 24.548], [3.359, 5.349, 23.009], [2.651, 1.878, 19.152], [2.24, 7.097, 22.722], [8.611, 8.853, 23.028], [3.507, 8.644, 20.901], [3.592, 3.791, 18.849], [7.469, 0.184, 19.584], [4.768, 0.1, 22.528], [9.988, 1.844, 24.498], [10.019, 0.09, 22.543], [10.236, 7.157, 20.429], [5.569, 10.465, 20.417], [4.874, 4.654, 16.645], [2.724, 1.401, 17.044], [5.38, 9.881, 17.017], [10.102, 0.194, 12.278], [1.157, 7.765, 15.041], [8.337, 8.766, 16.151], [5.43, 3.591, 17.314], [9.078, 0.328, 14.437], [6.466, 3.32, 13.686], [2.103, 5.273, 19.115], [4.575, 0.634, 16.173], [9.74, 9.985, 18.246], [1.734, 6.6, 12.798], [9.197, 10.412, 16.509], [0.35, 2.697, 16.693], [2.672, 8.416, 15.826], [10.499, 7.029, 13.513], [9.075, 6.968, 18.845], [6.334, 3.796, 18.36], [0.819, 5.358, 20.624], [9.619, 10.127, 13.439], [6.335, 6.697, 17.425], [4.008, 7.05, 15.998], [1.628, 7.166, 19.325], [8.104, 1.307, 17.083], [8.293, 2.944, 13.189]]}, "structure_after_r2SCAN": {"cell_angstrom": [10.5, 10.5, 30.0], "elements": "Si O O O O O Si O O O O O Si Si O Si O O O Si O O O Si O Si Si Si O O Si Si O Si Si Si O O O Si Si O Si O O Si O O O O O Si O Si O O O O Si O Si O Si O O O O O O O O O O O O O O O Hf Hf O O O O O Hf Hf Hf Hf O O O O O O O Hf O Hf Hf O Hf O Hf Hf O O O O O Hf O O O O O O Hf O O O Hf O O Hf Hf O Hf O O Hf O Hf Hf O Hf O O O O O O Hf Hf O O O O O O B O O Nb Nb O O Nb O Nb Nb O O O B O O O O Nb", "tags": "11011111001111111000010010000111011000100000100000101010101000101110011111122212122121211121221121222221222111211212211212111112221221221112221111111111111111111111111111", "positions_angstrom": [[0.412, 1.268, 11.724], [2.27, 3.978, 12.739], [5.498, 1.942, 8.017], [5.471, 7.98, 12.137], [6.568, 5.669, 11.738], [3.61, 7.755, 10.234], [2.516, 6.747, 9.638], [2.851, 9.975, 14.921], [8.62, 5.064, 6.918], [3.021, 6.167, 8.224], [0.129, 0.205, 15.85], [8.268, 3.723, 11.669], [4.866, 8.596, 10.782], [5.644, 1.59, 13.335], [4.087, 5.854, 12.74], [1.125, 3.386, 13.696], [0.418, 4.638, 14.416], [2.45, 4.68, 6.015], [6.457, 4.384, 8.246], [3.416, 8.642, 6.479], [3.221, 0.674, 7.657], [8.162, 5.668, 9.59], [1.993, 8.897, 7.274], [6.089, 3.212, 7.195], [8.249, 3.592, 18.761], [8.752, 9.887, 7.54], [2.376, 6.126, 6.709], [6.188, 8.374, 8.029], [5.011, 3.895, 6.192], [3.73, 1.77, 10.109], [2.588, 5.496, 12.257], [3.519, 0.916, 11.445], [9.232, 0.253, 6.24], [8.053, 5.296, 11.193], [4.289, 6.115, 17.039], [0.744, 7.982, 7.801], [3.233, 3.182, 8.01], [9.786, 8.64, 7.712], [1.112, 7.537, 9.338], [7.53, 5.58, 8.034], [8.826, 3.444, 6.819], [0.48, 1.343, 7.858], [0.002, 1.269, 6.298], [3.533, 9.895, 5.448], [2.418, 5.501, 10.647], [3.462, 3.5, 6.411], [7.404, 2.807, 6.347], [4.726, 8.61, 7.412], [8.807, 0.345, 8.859], [3.287, 2.171, 5.504], [9.076, 6.282, 14.905], [3.953, 1.818, 8.559], [0.063, 2.492, 12.77], [2.821, 0.724, 6.051], [6.875, 1.108, 12.393], [9.991, 2.781, 5.891], [4.205, 1.741, 12.632], [9.069, 2.975, 8.361], [5.591, 6.48, 12.748], [6.768, 6.92, 7.611], [9.789, 1.638, 8.918], [0.836, 6.633, 6.871], [0.963, 1.585, 16.025], [7.237, 9.408, 7.366], [4.267, 10.029, 11.196], [10.474, 1.893, 10.323], [1.938, 0.786, 11.757], [3.229, 7.18, 5.798], [1.272, 0.677, 5.537], [9.188, 6.139, 12.05], [5.387, 0.66, 14.634], [6.021, 8.616, 9.63], [8.169, 5.243, 20.733], [5.521, 5.409, 20.175], [5.404, 8.502, 20.136], [9.326, 5.245, 24.377], [1.269, 5.25, 24.416], [6.837, 3.502, 22.608], [9.464, 3.605, 20.362], [0.121, -0.005, 23.997], [8.703, 3.235, 14.675], [9.363, 3.494, 22.42], [1.27, 8.744, 24.416], [6.203, 6.573, 14.243], [4.07, 5.256, 24.358], [8.992, 10.26, 20.129], [2.701, 8.749, 22.882], [7.18, 5.4, 18.809], [9.68, 4.439, 16.076], [2.901, 5.269, 20.769], [4.072, 1.756, 24.36], [8.11, 8.638, 20.844], [9.363, 6.996, 22.42], [4.112, 7.001, 22.4], [0.642, 3.265, 19.352], [8.422, 1.766, 20.577], [7.954, 5.252, 22.904], [9.479, 8.671, 13.349], [7.953, 1.752, 22.904], [0.121, 6.997, 23.999], [6.839, 7.004, 22.609], [5.362, 0.004, 23.992], [4.071, 8.754, 24.356], [1.591, 9.152, 19.394], [0.122, 3.496, 23.999], [1.583, -0.004, 22.598], [4.111, 3.5, 22.404], [0.589, 0.512, 19.5], [1.808, 8.871, 17.407], [0.624, 5.168, 17.41], [5.363, 3.503, 23.991], [7.898, 5.151, 16.77], [-0.012, 8.885, 20.541], [6.511, 5.254, 24.421], [2.899, 2.078, 20.812], [1.585, 3.5, 22.602], [9.326, 8.752, 24.376], [7.309, 6.87, 15.822], [4.814, 2.188, 16.915], [1.273, 1.746, 24.416], [5.446, 1.994, 20.137], [5.363, 7.004, 23.988], [3.295, 0.055, 19.219], [3.425, 6.338, 18.417], [4.236, 6.984, 20.314], [6.964, 1.971, 18.716], [1.68, 2.241, 14.7], [2.702, 1.749, 22.884], [6.514, 1.756, 24.426], [6.835, 0.006, 22.61], [4.293, 3.67, 20.289], [6.511, 8.755, 24.422], [2.701, 5.251, 22.884], [2.039, 1.786, 19.043], [1.582, 6.999, 22.597], [7.953, 8.755, 22.903], [2.849, 8.514, 20.786], [3.013, 3.676, 18.723], [6.852, 0.104, 19.401], [4.11, 0.002, 22.403], [9.331, 1.746, 24.373], [9.361, -0.008, 22.417], [9.597, 7.08, 20.296], [4.954, 10.394, 20.316], [4.314, 4.556, 16.521], [2.277, 1.29, 16.969], [4.693, 9.737, 16.967], [9.918, 0.06, 12.059], [0.819, 7.693, 14.984], [7.881, 8.774, 15.922], [4.883, 3.516, 17.203], [8.741, 0.414, 14.076], [6.354, 2.995, 13.781], [1.504, 5.188, 19.036], [4.108, 0.553, 16.034], [9.184, 9.883, 18.101], [1.449, 6.558, 12.755], [8.755, 10.367, 16.385], [-0.037, 2.667, 16.659], [2.299, 8.395, 15.756], [10.194, 6.917, 13.497], [8.463, 6.874, 18.681], [5.744, 3.761, 18.271], [0.166, 5.284, 20.503], [9.342, 10.052, 13.215], [5.835, 6.57, 17.347], [3.608, 7.008, 15.869], [1.013, 7.088, 19.223], [7.628, 1.242, 16.906], [8.13, 2.476, 13.142]]}, "run_times": ["melt and quench of 2 cells with the learned potential PET-MAD, 64 runs (170 atoms): 2,084 to 5,626 s each on 4 vCPUs (AMD EPYC, Intel Xeon).", "r²SCAN relaxation, 126 runs (170 atoms): 123 to 1,141 s each on 16 vCPUs (AMD EPYC, Intel Xeon).", "HSE06 single point, 4 runs (170 atoms): 560 to 1,243 s each on 16 vCPUs (Intel Xeon)."]}